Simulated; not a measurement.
{"formula": "HfO2", "space_group": "Pbca", "property": "pair of antisites", "of": {"defect": "Hf and O on each other's sites", "ends_as": "another defect, in which an exchanged atom lies far from the site that it was given", "charge": 0}, "method": {"name": "r²SCAN supercell, relaxed in a fixed cell", "program": "dft", "known_error": "It wasn't checked against measurement; in seven tests a larger cell changed it by up to 0.34 eV, and may change it by more where the two atoms aren't neighbours or leave their sites."}, "notes": ["Two nearby atoms of unlike elements, from among Hf and O, were exchanged in a supercell of 96 atoms that repeats every 10.5 Å, and all atoms were relaxed in the fixed cell.", "Only the neutral defect was calculated, though in a crystal with a gap a charged one may cost less.", "An element's sites are numbered in the order in which the structure lists them.", "The values leave out spin–orbit coupling.", "The remaining notes are on the crystal's structure and ground state.", "The measured crystal that matches it was made under high pressure, and may be only metastable at normal pressure.", "A real form can lie above another if it is made at high pressure or temperature. DFT can also misrank two forms, as r²SCAN puts rutile above anatase, and hcp Co above bcc.", "The gap in r²SCAN is typically 20 to 30% too narrow, by our tests."], "caution": "Some of these results are doubtful; see the notes after them.", "values": {"energy_to_exchange_two_nearby_atoms_eV": 7.06}, "structure": {"cell": {"a": 5.063, "b": 10.012, "c": 5.23}, "sites": [["Hf", "8c", 0.2453, 0.1155, 0.0351], ["O", "8c", 0.0023, 0.0229, 0.7385], ["O", "8c", 0.1275, 0.7102, 0.3742]], "relaxed_in": "r²SCAN", "starting_structure": "a measured one from the Crystallography Open Database"}, "ground_state": {"method": "r²SCAN", "program": "dft", "energy_above_hull_meV_per_atom": 15, "magnetic_order": "none"}, "notes_on_the_results": {"notes": ["The cheapest pair that stays exchanged is Hf–O1 (4.12 Å), whose exchange takes 7.06 eV.", "The exchanged O ends 2.4 Å and the exchanged Hf ends 1.6 Å from the site that it was given, so the energy is that of what the swap turns into, and not of a plain pair of antisites. The distances that shorten by 0.4 Å or more, to under 3.6 Å, are 1 Hf–O from 2.77 to 1.90 Å, 1 Hf–O from 3.48 to 1.95 Å, 1 Hf–O from 3.34 to 1.96 Å, 1 Hf–O from 2.53 to 1.98 Å, 1 Hf–O from 3.39 to 2.07 Å, 1 Hf–O from 4.02 to 2.10 Å and 49 more, which may include new bonds. Besides, 5 O and 2 Hf move by 1.0 to 2.8 Å.", "The crystal's gap in r²SCAN is 4.83 eV, and the swap leaves 2.0 electrons in it, about 0.3 eV above the valence band. Further filled levels lie up to about 0.1 eV above the valence band.", "A learned potential (PET-OMat) gave DFT its first guesses, and found no other low minimum by pushing the atoms around this pair, leaving aside any in which it goes back. Also relaxed: Hf–O1 (4.55 Å), 10.15 eV higher; Hf–O1 (3.97 Å), 10.51 eV higher; Hf–O1 (4.46 Å), 10.58 eV higher. Hf–O1 (2.21 Å), Hf–O2 (2.04 Å), Hf–O2 (2.16 Å), Hf–O1 (2.19 Å), Hf–O1 (2.14 Å), Hf–O2 (2.11 Å), Hf–O1 (2.16 Å), Hf–O2 (3.64 Å) and Hf–O2 (3.35 Å) don't count, since on relaxing one of the two atoms goes back to its own site. Further pairs were relaxed only with that potential, which puts Hf–O1 (4.03 Å), Hf–O1 (4.17 Å), Hf–O1 (4.50 Å) and Hf–O1 (3.99 Å) higher, though it can misrank them, but can't rule out Hf–O2 (3.42 Å), Hf–O1 (4.22 Å) and Hf–O1 (4.24 Å). The relaxation kept any symmetry that the pair has, which may be all that stops its atoms from going back.", "The remaining notes are on the crystal's structure and ground state.", "The crystal lies 15 meV per atom above another structure of this formula, a measured one (COD 1528988) in space group P2_1/c."]}, "run_times": {"this_property": ["The learned potential PET-OMat, relaxations of a supercell with an antisite pair, 2 runs (96 atoms): 1.7 min (7 defect positions) and 4.2 min (13 defect positions) on 16 vCPUs (AMD EPYC).", "r²SCAN relaxation in a fixed cell, 14 runs (96 atoms, 9 k-points): from 99 s (6 steps) to 9.9 min (33 steps) on 16 vCPUs (AMD EPYC), summing to 89 min.", "r²SCAN single point, 27 runs (96 atoms): from 99 s to 3.3 min (both of those: 9 k-points, spin-polarised) on 16 vCPUs (AMD EPYC), summing to 57 min.", "r²SCAN single point, 2 runs (24 atoms): 17 s (36 k-points) and 29 s (108 k-points) on 4 vCPUs (AMD EPYC).", "Together these used 40 vCPU-hours.", "Its runs, timed or not, include those on the perfect crystal."]}}